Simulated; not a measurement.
{"material": "amorphous SiO₂/largely crystalline HfO₂ with an oxide layer of 75% Ge and 25% Po", "family": "dipole layers between amorphous silica and largely crystalline hafnia", "design": {"dopant": "Po", "codopant": "Ge", "share": 75}, "added_cations_1e14_per_cm2": {"Ge": 5.44, "Po": 1.81}, "method": "Learned potentials made this structure. NEP89 quenched the two films, and PET-MAD relaxed them, and then, with every mass set to 25 u, melted the middle of the stack at 5000 K, held it at 3200 K for 4.5 ps, cooled it to 1400 K in 9 ps and then to 100 K, and relaxed it. r²SCAN at 500 eV (PAW, Γ point, dipole correction) then relaxed it for up to 12 steps, towards 0.12 eV/Å. Atoms tagged 0 stayed where the potentials put them, and those tagged 2 moved as one body. The undoped stacks' and crystalline oxides' values were calculated beforehand in the DFT code, with the same PAW files. A threshold shift is the vacuum step of a blank, which is the same stack with a layer of HfO₂, less this stack's.", "check_against_measurements": "This method missed its check: for six elements, differences between mean shifts were 0.32 V off, where 0.25 was allowed and predicting no change gives 0.44. That supports a large change's direction, and not its size. The other quantities are unchecked. No measured shift was compared for Ge. No measured shift was compared for Po.", "limits": "There is no silicon channel, gate metal or fixed charge, and the layer was put at the interface by hand. The potentials have no explicit long-range electrostatics. PET-MAD's energies favour large dipoles more than r²SCAN's do, so it probably exaggerates differences between layers. The slab's free faces can set its gap. The melt's height is fixed by an assumed volume for each oxide, which the added thickness mostly repeats.", "note": "This is one small glass. Its step scatters from glass to glass by 0.6 to 1.2 V, depending on the layer, so only the mean of many is a prediction. A state's shares are as the DFT code divides it among the atoms, and another division would give other shares.", "zero_of_the_shifts": "The blank only adds HfO₂ to HfO₂, which should shift nothing, yet its vacuum step lies 0.26 ± 0.05 V from that of the stack with no layer, for an unknown cause. So the zero of these shifts is unsure by about that much, and those from the blank were mostly more negative than the measured ones.", "threshold_shift_of_all_cells_V": {"mean": -0.609, "standard_error": 0.074, "cells": 126, "mean_from_the_stack_with_no_layer": -0.348}, "r2SCAN": {"vacuum_step_hafnia_less_silica_eV": -1.268, "slab_gap_eV": 3.653, "highest_filled_state_shares": {"O": 0.94, "Si": 0.0, "Hf": 0.05, "Ge": 0.0, "Po": 0.0}, "lowest_empty_state_shares": {"O": 0.46, "Si": 0.0, "Hf": 0.04, "Ge": 0.06, "Po": 0.43}, "threshold_shift_V": -0.407, "largest_force_left_eV_per_angstrom": 0.082, "dopants": {"Ge": {"effective_coordination_number": 4.06, "oxygen_bond_angstrom": 1.771, "share_of_its_oxygens_on_Si": 0.13, "share_of_its_oxygens_on_Hf": 0.7}, "Po": {"effective_coordination_number": 3.33, "oxygen_bond_angstrom": 2.067, "share_of_its_oxygens_on_Si": 0.33, "share_of_its_oxygens_on_Hf": 0.33}}, "Si_O_Si_bridges": 45, "oxygens_on_one_Si": 6, "O_O_bonds": 0}, "structure_from_the_learned_potentials": {"cell_angstrom": [10.5, 10.5, 29.0], "elements": "O O O Si O O O Si Si Si O O O O Si O O O O O O O O O O Si Si O O O Si Si O Si O O Si O O O Si Si Si O Si O O Si O O O O O O O O Si O Si O O Si Si O Si O Si Si O Si O O O Hf O O Hf O O Hf O O O Hf O O Hf Hf Hf O O Hf Hf O O O Hf Hf O O O O O O O Hf O Hf Hf Hf O O O O O O O Hf O O Hf O O Hf O Hf O O O Hf Hf O Hf O O O O O O O O Hf Hf O O Ge O Ge O Po O O O Po O O Ge O O O Ge O Ge O Ge O O O", "tags": "100111011010110110000010100110101110001000001010011100100010110000110111221221111112122221112211212222122111121212221111221121111111212112222121111111111111111111111111", "positions_angstrom": [[8.055, 9.848, 12.042], [8.244, 7.063, 5.011], [1.873, 1.411, 6.83], [3.566, 4.005, 11.978], [3.072, 5.561, 12.288], [2.11, 6.195, 10.054], [1.326, 9.439, 7.099], [7.25, 5.831, 10.862], [9.895, 2.786, 9.404], [7.905, 9.722, 8.306], [7.082, 1.893, 12.12], [9.821, 8.393, 6.289], [5.792, 8.608, 11.727], [4.361, 8.962, 17.818], [4.308, 3.884, 6.219], [1.369, 0.369, 11.574], [6.077, 2.901, 9.76], [9.495, 9.501, 8.636], [7.973, 9.884, 5.095], [5.726, 4.216, 5.496], [7.394, 2.097, 5.363], [3.8, 10.243, 7.324], [10.471, 2.301, 12.689], [7.485, 3.846, 7.412], [7.283, 5.73, 9.224], [7.238, 3.66, 5.799], [0.405, 1.994, 6.579], [0.756, 2.601, 10.242], [7.762, 4.338, 11.329], [1.698, 5.361, 7.566], [4.91, 9.374, 12.865], [2.68, 9.256, 7.947], [4.799, 3.856, 13.034], [2.445, 9.704, 11.155], [8.592, 2.117, 10.088], [7.784, 0.582, 7.425], [1.443, 4.853, 6.035], [3.001, 4.612, 5.525], [2.515, 2.777, 12.195], [8.394, 4.509, 5.021], [8.338, 4.94, 8.27], [3.43, 1.327, 7.22], [1.965, 6.646, 8.505], [0.536, 7.417, 8.562], [7.268, 8.765, 11.11], [4.382, 4.26, 7.823], [9.524, 4.343, 9.193], [0.031, 8.687, 7.692], [7.431, 8.528, 7.268], [2.521, 9.653, 9.535], [2.642, 2.57, 16.463], [7.675, 9.587, 18.796], [0.649, 3.451, 5.942], [0.347, 5.81, 5.232], [7.095, 9.51, 9.667], [4.195, 2.248, 6.132], [9.213, 5.822, 5.547], [9.158, 5.789, 7.174], [7.328, 2.836, 10.826], [9.852, 1.128, 5.699], [3.75, 10.117, 12.004], [1.198, 1.997, 11.669], [8.248, 0.815, 5.872], [3.086, 7.684, 7.886], [8.273, 8.459, 5.852], [10.147, 2.132, 7.975], [1.956, 6.586, 11.625], [4.586, 3.265, 9.149], [3.798, 1.894, 8.692], [7.316, 0.518, 12.92], [2.082, 8.212, 11.7], [5.84, 5.976, 11.653], [9.172, 1.061, 21.713], [5.248, 9.898, 22.414], [8.156, 6.203, 17.654], [3.974, 2.755, 23.612], [5.447, 6.218, 22.102], [2.216, 9.576, 19.829], [9.459, 8.025, 21.204], [3.726, 4.158, 19.522], [2.244, 7.694, 17.873], [9.833, 5.889, 19.96], [9.265, 3.409, 15.089], [2.868, 7.781, 23.358], [1.35, 9.242, 16.071], [1.08, 4.431, 21.919], [5.341, 2.685, 22.071], [7.802, 1.018, 23.25], [0.41, 6.427, 21.901], [6.511, 9.409, 16.256], [2.115, 4.661, 18.383], [1.292, 2.773, 17.972], [2.628, 4.434, 23.221], [3.428, 9.736, 23.807], [8.962, 3.878, 21.468], [7.222, 6.97, 21.024], [0.009, 2.629, 22.178], [3.749, 0.722, 19.553], [6.047, 8.167, 22.903], [6.896, 6.006, 23.599], [3.834, 4.338, 21.576], [6.362, 4.404, 21.695], [5.059, 2.479, 19.925], [8.762, 9.539, 23.212], [1.173, 8.376, 22.449], [8.545, 5.083, 15.867], [2.516, 2.431, 19.557], [3.561, 8.169, 15.867], [8.885, 4.152, 19.452], [8.023, 7.64, 22.773], [0.766, 1.343, 15.062], [9.17, 2.688, 23.731], [10.069, 10.165, 19.685], [1.497, 2.764, 23.784], [1.598, 6.19, 23.663], [1.152, 0.772, 22.243], [4.838, 1.178, 17.738], [8.327, 7.591, 19.284], [7.989, 2.149, 19.191], [4.509, 6.098, 19.572], [10.259, 9.868, 21.65], [3.901, 7.808, 21.7], [4.925, 9.628, 20.181], [6.312, 2.705, 18.006], [6.185, 0.075, 23.989], [5.956, 5.737, 17.744], [10.172, 7.938, 18.34], [4.735, 4.059, 17.829], [4.923, 6.719, 16.296], [3.536, 7.981, 19.598], [0.841, 6.229, 18.537], [9.28, 9.77, 16.198], [7.934, 4.332, 23.097], [7.348, 5.646, 14.299], [6.465, 0.957, 21.685], [1.773, 6.728, 20.253], [10.174, 4.262, 17.791], [6.695, 2.771, 23.58], [9.326, 6.064, 23.109], [3.851, 0.959, 21.736], [4.053, 6.046, 23.62], [0.961, 9.518, 18.137], [2.727, 1.154, 23.382], [10.433, 2.565, 19.891], [8.256, 0.595, 14.259], [0.199, 2.883, 14.33], [5.882, 0.027, 13.474], [7.729, 0.122, 15.925], [6.873, 4.18, 16.608], [0.113, 9.964, 14.675], [2.424, 0.492, 17.891], [3.715, 10.284, 15.409], [10.125, 6.252, 15.318], [5.433, 5.793, 13.693], [6.346, 7.548, 18.633], [2.346, 6.846, 14.959], [1.022, 5.912, 14.344], [3.87, 3.974, 10.392], [0.689, 6.276, 12.608], [4.461, 8.276, 13.956], [6.13, 9.183, 18.0], [7.987, 7.296, 11.106], [3.464, 1.03, 16.541], [10.455, 1.127, 17.724], [9.436, 1.22, 19.165], [7.358, 1.558, 16.721], [1.378, 4.174, 14.425], [6.967, 4.415, 19.145]]}, "structure_after_r2SCAN": {"cell_angstrom": [10.5, 10.5, 29.0], "elements": "O O O Si O O O Si Si Si O O O O Si O O O O O O O O O O Si Si O O O Si Si O Si O O Si O O O Si Si Si O Si O O Si O O O O O O O O Si O Si O O Si Si O Si O Si Si O Si O O O Hf O O Hf O O Hf O O O Hf O O Hf Hf Hf O O Hf Hf O O O Hf Hf O O O O O O O Hf O Hf Hf Hf O O O O O O O Hf O O Hf O O Hf O Hf O O O Hf Hf O Hf O O O O O O O O Hf Hf O O Ge O Ge O Po O O O Po O O Ge O O O Ge O Ge O Ge O O O", "tags": "100111011010110110000010100110101110001000001010011100100010110000110111221221111112122221112211212222122111121212221111221121111111212112222121111111111111111111111111", "positions_angstrom": [[7.964, 9.881, 12.054], [8.244, 7.063, 5.011], [1.873, 1.411, 6.83], [3.451, 3.981, 11.988], [2.9, 5.524, 12.283], [2.1, 6.197, 10.042], [1.326, 9.439, 7.099], [7.167, 5.864, 10.829], [9.881, 2.795, 9.39], [7.905, 9.722, 8.306], [6.969, 1.931, 12.053], [9.821, 8.393, 6.289], [5.718, 8.64, 11.66], [3.926, 8.934, 17.534], [4.308, 3.884, 6.219], [1.251, 0.34, 11.57], [6.047, 2.966, 9.733], [9.495, 9.501, 8.636], [7.973, 9.884, 5.095], [5.726, 4.216, 5.496], [7.394, 2.097, 5.363], [3.8, 10.243, 7.324], [10.292, 2.294, 12.505], [7.485, 3.846, 7.412], [7.285, 5.759, 9.194], [7.238, 3.66, 5.799], [0.405, 1.994, 6.579], [0.768, 2.582, 10.177], [7.712, 4.385, 11.316], [1.698, 5.361, 7.566], [4.79, 9.417, 12.746], [2.68, 9.256, 7.947], [4.681, 3.906, 13.042], [2.334, 9.697, 11.117], [8.56, 2.158, 10.075], [7.784, 0.582, 7.425], [1.443, 4.853, 6.035], [3.001, 4.612, 5.525], [2.412, 2.738, 12.219], [8.394, 4.509, 5.021], [8.338, 4.94, 8.27], [3.43, 1.327, 7.22], [1.965, 6.646, 8.505], [0.536, 7.417, 8.562], [7.212, 8.789, 11.094], [4.382, 4.26, 7.823], [9.526, 4.356, 9.198], [0.031, 8.687, 7.692], [7.431, 8.528, 7.268], [2.426, 9.664, 9.508], [2.314, 2.668, 16.159], [7.337, 9.686, 18.685], [0.649, 3.451, 5.942], [0.347, 5.81, 5.232], [7.079, 9.54, 9.656], [4.195, 2.248, 6.132], [9.213, 5.822, 5.547], [9.158, 5.789, 7.174], [7.29, 2.89, 10.795], [9.852, 1.128, 5.699], [3.678, 10.172, 11.852], [1.116, 1.975, 11.622], [8.248, 0.815, 5.872], [3.086, 7.684, 7.886], [8.273, 8.459, 5.852], [10.147, 2.132, 7.975], [1.836, 6.583, 11.596], [4.544, 3.278, 9.156], [3.798, 1.894, 8.692], [7.166, 0.57, 12.863], [2.006, 8.208, 11.686], [5.72, 5.992, 11.533], [8.803, 1.135, 21.381], [4.879, 9.971, 22.082], [7.831, 6.228, 17.471], [3.606, 2.829, 23.28], [5.078, 6.292, 21.769], [1.883, 9.649, 19.496], [9.093, 8.099, 20.88], [3.31, 4.241, 19.188], [1.814, 7.71, 17.545], [9.482, 5.941, 19.65], [8.895, 3.507, 14.713], [2.499, 7.854, 23.026], [1.008, 9.307, 15.766], [0.711, 4.505, 21.586], [4.972, 2.759, 21.739], [7.433, 1.092, 22.917], [0.041, 6.501, 21.569], [6.12, 9.544, 16.254], [1.678, 4.701, 18.056], [0.896, 2.804, 17.63], [2.259, 4.508, 22.889], [3.06, 9.809, 23.474], [8.592, 3.958, 21.147], [6.857, 7.017, 20.711], [-0.36, 2.703, 21.846], [3.306, 0.827, 19.223], [5.678, 8.24, 22.571], [6.527, 6.079, 23.267], [3.465, 4.412, 21.244], [5.993, 4.477, 21.362], [4.645, 2.56, 19.602], [8.393, 9.613, 22.88], [0.804, 8.449, 22.116], [8.261, 5.11, 15.702], [2.114, 2.498, 19.236], [3.265, 8.239, 15.628], [8.48, 4.237, 19.146], [7.654, 7.713, 22.441], [0.398, 1.388, 14.896], [8.802, 2.762, 23.399], [9.79, 10.292, 19.371], [1.128, 2.838, 23.451], [1.229, 6.263, 23.33], [0.783, 0.846, 21.911], [4.439, 1.227, 17.447], [7.969, 7.684, 19.018], [7.58, 2.234, 18.969], [4.14, 6.163, 19.227], [9.89, 9.942, 21.318], [3.532, 7.882, 21.368], [4.674, 9.729, 19.708], [5.92, 2.784, 17.735], [5.816, 0.149, 23.657], [5.602, 5.824, 17.491], [9.8, 8.025, 18.083], [4.351, 4.144, 17.521], [4.623, 6.729, 15.962], [3.062, 7.973, 19.26], [0.393, 6.27, 18.143], [8.958, 9.718, 16.036], [7.565, 4.405, 22.764], [7.152, 5.902, 14.173], [6.096, 1.03, 21.353], [1.394, 6.771, 19.891], [9.724, 4.293, 17.432], [6.326, 2.844, 23.247], [8.957, 6.138, 22.777], [3.482, 1.032, 21.403], [3.684, 6.12, 23.288], [0.572, 9.572, 17.795], [2.358, 1.228, 23.05], [10.047, 2.654, 19.562], [8.043, 0.67, 14.23], [-0.116, 2.928, 14.134], [5.731, 0.067, 13.391], [7.419, 0.138, 15.889], [6.526, 4.262, 16.33], [-0.296, 10.042, 14.46], [1.993, 0.611, 17.553], [3.354, 10.344, 15.1], [9.948, 6.29, 15.32], [5.238, 5.899, 13.582], [6.009, 7.637, 18.344], [2.103, 6.899, 14.699], [0.753, 5.944, 14.219], [3.778, 3.927, 10.405], [0.48, 6.297, 12.466], [4.291, 8.298, 13.78], [5.662, 9.345, 18.036], [7.916, 7.322, 11.111], [3.09, 1.11, 16.207], [9.985, 1.24, 17.389], [9.028, 1.301, 18.875], [7.067, 1.652, 16.532], [1.072, 4.203, 14.271], [6.55, 4.463, 18.866]]}, "run_times": ["melt and quench of 2 cells with the learned potential PET-MAD, 64 runs (168 atoms): 3,401 to 5,595 s each on 4 vCPUs (AMD EPYC, Intel Xeon).", "r²SCAN relaxation, 128 runs (168 atoms): 415 to 2,333 s each on 16 vCPUs (AMD EPYC, Intel Xeon).", "HSE06 single point, 4 runs (168 atoms): 967 to 1,011 s each on 16 vCPUs (AMD EPYC)."]}